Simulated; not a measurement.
{"formula": "Rb2TcCl5F", "space_group": "I4mm", "property": "band gap", "method": {"name": "HSE06, without phonons or spin–orbit coupling", "program": "dft", "known_error": "In our one test on a magnet of a 4d or 5d metal HSE06's gap was about 2 eV wider than the measured one, and in 44 magnetic insulators of 3d metals it missed by 0.7 eV on average."}, "notes": ["Whether the gap is direct is judged in the zone of the magnetic cell, which is twice as large as the crystal's primitive cell and folds its bands.", "Excitations within a partly filled d shell can absorb light far below this gap.", "The remaining notes are on the crystal's structure and ground state.", "r²SCAN+rVV10 can choose the wrong magnetic order, or give one to a crystal that really has none."], "values": {"band_gap_eV": 3.32, "gap_type": "indirect, but nearly direct", "least_direct_gap_eV": 3.34}, "structure": {"cell": {"a": 6.923, "c": 9.687}, "sites": [["Rb", "4b", 0, 0.5, 0], ["Tc", "2a", 0, 0, 0.2499], ["Cl", "2a", 0, 0, 0.0073], ["Cl", "8c", 0.2413, 0.2413, 0.2511], ["F", "2a", 0, 0, 0.4499]], "relaxed_in": "r²SCAN+rVV10", "starting_structure": "a calculated one from the Alexandria database"}, "ground_state": {"method": "r²SCAN+rVV10", "program": "dft", "energy_above_hull_meV_per_atom": 26, "band_gap_eV": 2.05, "magnetic_order": "antiferromagnetic"}, "run_times": {"this_property": ["HSE06 single point with band energies (18 atoms, 3×3×3 k-mesh, bands at 5 k-points, spin-polarised): 53 s on 16 vCPUs (Intel Xeon)."]}}